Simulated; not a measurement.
{"formula": "TiTaAlC", "space_group": "P6_3mc", "property": "plasma frequency and Fermi velocity", "method": {"name": "r²SCAN", "program": "The DFT code and BoltzTraP2 26.3.1", "known_error": "In our tests on 28 metals, its plasma frequencies missed the measured ones by 13% in the median and were mostly too high, most of all in the magnets Fe and FeSn, at 1.7 and 2.6 times the measured."}, "notes": ["BoltzTraP2 interpolated the bands from 2560 irreducible k-points. The sums over the Fermi surface are at 300 K, without spin–orbit coupling. The plasma frequency is Drude's, unscreened. All electrons are taken to have one mean free path λ, which isn't calculated. Correlations that make electrons heavier are left out."], "caution": "The crystal's structure or ground state is in some doubt; see the notes after the results.", "structure": {"cell": {"a": 3.058, "c": 13.834}, "sites": [["Ti", "2b", "1/3", "2/3", 0], ["Ta", "2b", "1/3", "2/3", 0.3251], ["Al", "2b", "1/3", "2/3", 0.6622], ["C", "2a", 0, 0, 0.4171]], "relaxed_in": "r²SCAN", "starting_structure": "a calculated one from the Open Quantum Materials Database"}, "values": {"plasma_frequency_eV": 3.82, "rms_fermi_velocity_1e5_m_per_s": 5.08, "resistivity_times_mean_free_path_1e-16_ohm_m2": 17.9, "lowest_plasma_frequency_eV": 3.69, "highest_plasma_frequency_eV": 3.89, "resistivity_times_mean_free_path_along_best_axis_1e-16_ohm_m2": 16.6, "resistivity_times_mean_free_path_along_worst_axis_1e-16_ohm_m2": 18.6}, "ground_state": {"method": "r²SCAN", "program": "dft", "energy_above_hull_meV_per_atom": 0, "magnetic_order": "none"}, "notes_on_the_results": {"notes": ["The plasma frequency is 3.89 eV in the ab plane and 3.69 along c, with a root mean square of 3.82. On their own k-mesh, these sums have 0.30 states per eV and atom at the Fermi level.", "The resistivity times λ is 18.6 × 10⁻¹⁶ Ω m² in the ab plane and 16.6 along c, with a harmonic mean of 17.9.", "The remaining notes are on the crystal's structure and ground state.", "Learned potentials relaxed some other structures of this formula and put them higher, and DFT didn't calculate them, so one may still be lower."]}, "run_times": {"this_property": ["r²SCAN single point with band energies, 2 runs (8 atoms, 507 k-points): 17 s (bands at 144 k-points) and 23 s (bands at 81 k-points) on 4 vCPUs (AMD EPYC).", "r²SCAN single point with band energies, 8 runs (8 atoms, 507 k-points): from 12 s (bands at 364 k-points) to 24 s (bands at 1,280 k-points) on 16 vCPUs (AMD EPYC), summing to 2.3 min.", "BoltzTraP2, band interpolation and Boltzmann transport, 5 runs (8 atoms, 6 bands): from 5 s (144 irreducible k-points) to 55 s (2,560 irreducible k-points) on 4 vCPUs (Intel Xeon), summing to 82 s.", "Together these used 45 vCPU-minutes."]}}